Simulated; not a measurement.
{"formula": "W3Al", "space_group": "Pm-3n", "property": "optical response and colour of a metal", "method": {"name": "r²SCAN", "program": "dft", "known_error": "In our tests on 21 metals, its reflectance near 633 nm missed the measured one by 4 percentage points in the median, but by 19 to 28 in copper, TiN and AuAl₂, and in an earlier test by 38 in VN."}, "notes": ["The spectrum is that of independent particles, without local fields or spin–orbit coupling. The free electrons' damping isn't calculated, but taken as 0.1 eV. The transitions between bands are smeared by 0.1 eV, and their lifetimes, which would smooth peaks and dips, are left out.", "A reflectance is a flat surface's at normal incidence, and the colour is that of its mirror reflection in daylight. They and ε are means over polarisations. The film is free-standing and has that mean ε, and the sunlight is AM1.5G. The sphere is far smaller than the wavelength, and a value for a range is a mean over photon energy.", "The lowest plasmon is taken as the first energy at which ε₁ rises through zero with an ε₂ under 2, or under 5 if that zero is sharp. The strongest peak of energy loss can lie far higher. Over 8 eV ε₁ often grazes zero, so the plasmon can be many eV wide, and another zero could have counted. Its energy hasn't been tested against measurement."], "values": {"unscreened_plasma_energy_of_free_electrons_eV": 4.75, "lowest_plasmon_eV": 22.51, "interband_onset_eV": null, "reflectance_percent": {"450 nm": 56, "550 nm": 57, "633 nm": 54, "650 nm": 55}, "permittivity_at_633_nm": {"ε1": 9.4, "ε2": 27}, "interband_ε2": {"0.5 eV": 28, "0.75 eV": 41, "1 eV": 30, "1.25 eV": 24, "1.5 eV": 39, "2 eV": 27, "3 eV": 22, "5 eV": 15}, "colour_CIELAB": {"L*": 80, "a*": -3, "b*": 0, "C*": 3}, "sunlight_absorbed_by_an_opaque_piece_percent": 42, "daylight_through_a_10_nm_film_percent": 14, "absorption_of_a_small_sphere_in_water_um2_per_um3": {"400 to 700 nm": 9.1, "700 to 1350 nm": 3.7}, "mean_interband_ε2_from_800_to_2500_nm": 32}, "structure": {"cell": {"a": 4.972}, "sites": [["W", "6c", 0.25, 0, 0.5], ["Al", "2a", 0, 0, 0]], "relaxed_in": "r²SCAN", "starting_structure": "a calculated one from the Alexandria database"}, "ground_state": {"method": "r²SCAN", "program": "dft", "energy_above_hull_meV_per_atom": 0, "magnetic_order": "none"}, "notes_on_the_results": {"notes": ["The mean ε₁ first rises through zero at 1.00 eV, but with an ε₂ of 32 that is too damped to count as a plasmon. The lowest zero that is sharp, or has little loss, is the plasmon at 22.51 eV.", "Up to 8 eV, the mean ε₂ of the transitions between bands has local peaks of 41 at 0.8 eV and 40 at 1.6 eV. It is already over 1 at 0.3 eV, the lowest energy that is looked at, so no onset is given. A clear window, in which it stays under 1 just above the plasmon, is looked for only where the plasmon lies under 5 eV.", "The absorption of a small sphere of it in water has no strong, clear peak between 0.5 and 5 eV, but rises to 34 μm² per μm³ by 5 eV. The sphere's plasmon needs ε₁ near −3.5 and a small ε₂."]}, "run_times": {"this_property": ["r²SCAN single point with independent-particle optics (8 atoms, 500 k-points, 68 empty bands): 2.2 min on 4 vCPUs (AMD EPYC)."]}}